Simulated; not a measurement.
{"material": "amorphous SiO₂/largely crystalline HfO₂ with an oxide layer of 75% Mg and 25% Ta", "family": "dipole layers between amorphous silica and largely crystalline hafnia", "design": {"dopant": "Mg", "codopant": "Ta", "share": 25}, "added_cations_1e14_per_cm2": {"Mg": 5.44, "Ta": 1.81}, "method": "Learned potentials made this structure. NEP89 quenched the two films, and PET-MAD relaxed them, and then, with every mass set to 25 u, melted the middle of the stack at 5000 K, held it at 3200 K for 4.5 ps, cooled it to 1400 K in 9 ps and then to 100 K, and relaxed it. r²SCAN at 500 eV (PAW, Γ point, dipole correction) then relaxed it for up to 12 steps, towards 0.12 eV/Å. Atoms tagged 0 stayed where the potentials put them, and those tagged 2 moved as one body. The undoped stacks' and crystalline oxides' values were calculated beforehand in the DFT code, with the same PAW files. A threshold shift is the vacuum step of a blank, which is the same stack with a layer of HfO₂, less this stack's.", "check_against_measurements": "This method missed its check: for six elements, differences between mean shifts were 0.32 V off, where 0.25 was allowed and predicting no change gives 0.44. That supports a large change's direction, and not its size. The other quantities are unchecked.", "limits": "There is no silicon channel, gate metal or fixed charge, and the layer was put at the interface by hand. The potentials have no explicit long-range electrostatics. PET-MAD's energies favour large dipoles more than r²SCAN's do, so it probably exaggerates differences between layers. The slab's free faces can set its gap. The melt's height is fixed by an assumed volume for each oxide, which the added thickness mostly repeats.", "note": "This is one small glass. Its step scatters from glass to glass by 0.6 to 1.2 V, depending on the layer, so only the mean of many is a prediction. A state's shares are as the DFT code divides it among the atoms, and another division would give other shares.", "zero_of_the_shifts": "The blank only adds HfO₂ to HfO₂, which should shift nothing, yet its vacuum step lies 0.26 ± 0.05 V from that of the stack with no layer, for an unknown cause. So the zero of these shifts is unsure by about that much, and those from the blank were mostly more negative than the measured ones.", "threshold_shift_of_all_cells_V": {"mean": -0.267, "standard_error": 0.081, "cells": 128, "mean_from_the_stack_with_no_layer": -0.003}, "r2SCAN": {"vacuum_step_hafnia_less_silica_eV": -1.406, "slab_gap_eV": 3.462, "highest_filled_state_shares": {"O": 0.93, "Si": 0.0, "Hf": 0.0, "Mg": 0.05, "Ta": 0.01}, "lowest_empty_state_shares": {"O": 0.39, "Si": 0.0, "Hf": 0.56, "Mg": 0.0, "Ta": 0.05}, "threshold_shift_V": -0.254, "largest_force_left_eV_per_angstrom": 0.268, "dopants": {"Mg": {"effective_coordination_number": 3.77, "oxygen_bond_angstrom": 2.007, "share_of_its_oxygens_on_Si": 0.28, "share_of_its_oxygens_on_Hf": 0.61}, "Ta": {"effective_coordination_number": 4.92, "oxygen_bond_angstrom": 1.944, "share_of_its_oxygens_on_Si": 0.1, "share_of_its_oxygens_on_Hf": 0.7}}, "Si_O_Si_bridges": 45, "oxygens_on_one_Si": 6, "O_O_bonds": 0}, "structure_from_the_learned_potentials": {"cell_angstrom": [10.5, 10.5, 28.0], "elements": "O O O O O O Si O O O O Si O Si O O O O O O Si Si O O O Si O O Si Si O O Si O O O Si Si O O O Si O Si O Si O O O O O Si Si Si O O Si Si O Si O Si O Si O O O Si O O O Si O Hf Hf O O Hf O Hf Hf O O Hf O O Hf O O O O O Hf Hf Hf O O O O O O Hf O Hf O O O Hf O Hf O Hf Hf Hf O O Hf O O O O O O Hf O O O O O O O O Hf O O O Hf Hf O O Hf Hf O O O O Mg O Mg O O Mg O Ta Mg O O Mg O Ta O Mg O", "tags": "0111001010010010101010111001010000101100101101000110011100100100110111011222112211222222211111112221222212221112211111212111122211211221212221111111111111111111111", "positions_angstrom": [[5.513, 0.102, 5.346], [9.937, 0.713, 9.815], [10.394, 6.538, 11.869], [6.038, 7.203, 10.254], [1.048, 9.253, 6.109], [4.401, 6.578, 8.234], [4.355, 3.332, 9.462], [0.268, 1.223, 5.305], [5.847, 0.557, 12.202], [9.171, 1.807, 7.291], [7.974, 6.078, 5.177], [4.839, 3.504, 14.414], [6.774, 4.021, 6.155], [9.333, 6.546, 7.918], [6.846, 2.806, 10.957], [2.059, 8.61, 8.423], [10.118, 8.743, 10.37], [5.366, 3.629, 8.237], [9.232, 6.504, 9.515], [2.837, 3.448, 8.796], [5.034, 7.759, 9.167], [8.251, 4.642, 5.955], [4.763, 4.402, 10.662], [8.146, 7.753, 11.692], [5.756, 3.626, 13.102], [6.03, 10.327, 8.36], [4.247, 4.987, 6.192], [6.574, 0.33, 9.764], [10.263, 1.562, 8.443], [2.4, 8.677, 10.004], [8.074, 7.434, 7.364], [4.642, 2.486, 5.938], [9.298, 1.867, 5.671], [9.106, 3.44, 5.233], [0.835, 2.831, 13.8], [2.879, 0.58, 5.845], [5.983, 1.383, 10.879], [1.373, 6.039, 11.442], [4.71, 0.629, 7.819], [7.489, 8.835, 5.25], [1.811, 0.83, 15.705], [4.408, 0.924, 6.229], [2.154, 7.383, 10.965], [2.009, 3.523, 12.915], [7.22, 0.104, 7.306], [6.08, 4.096, 11.614], [5.75, 8.758, 8.123], [9.016, 5.047, 7.344], [2.831, 7.26, 6.289], [1.908, 2.933, 11.354], [1.776, 10.03, 10.638], [1.318, 0.357, 6.225], [1.547, 7.996, 7.016], [1.568, 3.559, 9.85], [1.959, 5.156, 12.668], [1.292, 5.13, 10.109], [7.268, 7.373, 5.93], [4.265, 6.544, 6.612], [10.446, 10.384, 12.481], [5.257, 3.793, 6.624], [1.049, 0.831, 7.762], [6.685, 7.07, 11.726], [5.643, 7.14, 5.97], [7.098, 10.354, 5.694], [4.563, 1.899, 10.195], [4.043, 8.746, 10.088], [0.276, 7.023, 7.298], [0.139, 10.196, 10.883], [6.906, 5.471, 11.857], [0.288, 2.968, 9.08], [8.124, 0.929, 5.033], [9.454, 7.369, 10.853], [2.989, 8.885, 16.991], [0.326, 1.893, 22.537], [0.326, 7.148, 22.535], [5.579, 3.046, 22.958], [3.782, 3.931, 17.455], [5.36, 5.353, 17.239], [9.08, 8.298, 22.959], [9.077, 9.733, 21.431], [0.512, 2.763, 18.994], [1.095, 8.687, 14.502], [2.071, 8.296, 22.961], [7.326, 7.149, 22.54], [7.326, 0.644, 20.95], [3.825, 0.644, 20.948], [2.076, 4.482, 21.438], [5.577, 8.297, 22.967], [9.077, 5.855, 22.908], [3.678, 6.545, 17.223], [7.852, 8.656, 14.553], [9.532, 0.43, 15.433], [5.81, 0.143, 17.684], [1.937, 0.076, 17.656], [7.166, 2.949, 18.954], [3.444, 10.326, 13.604], [7.33, 3.37, 21.143], [3.826, 5.895, 20.953], [0.329, 5.887, 20.955], [5.56, 6.884, 18.792], [0.328, 3.361, 21.146], [3.826, 7.146, 22.539], [5.573, 0.606, 22.905], [2.075, 9.731, 21.43], [7.092, 4.132, 17.324], [0.326, 8.611, 21.137], [2.079, 5.854, 22.909], [5.578, 4.486, 21.434], [2.26, 9.426, 19.342], [3.853, 2.631, 18.932], [7.356, 9.19, 17.461], [5.576, 9.734, 21.436], [9.08, 4.484, 21.437], [7.231, 7.948, 19.053], [7.542, 1.354, 17.489], [8.635, 6.685, 18.637], [2.05, 5.272, 17.502], [5.624, 1.668, 19.101], [2.074, 3.043, 22.966], [10.462, 1.135, 17.849], [3.827, 3.369, 21.149], [9.068, 9.239, 19.351], [2.039, 4.118, 19.368], [3.662, 7.91, 18.813], [1.98, 6.851, 19.009], [9.075, 0.603, 22.904], [3.827, 8.617, 21.15], [0.326, 0.637, 20.952], [5.479, 9.827, 15.783], [3.906, 0.915, 17.423], [7.325, 5.896, 20.956], [0.971, 3.424, 17.12], [9.124, 10.212, 17.301], [9.077, 3.045, 22.963], [5.574, 5.855, 22.908], [0.146, 5.901, 17.665], [7.327, 1.9, 22.533], [0.03, 7.532, 18.871], [7.325, 8.618, 21.149], [2.075, 0.601, 22.902], [3.825, 1.896, 22.534], [0.179, 2.237, 15.601], [2.133, 1.582, 19.08], [6.373, 6.884, 16.174], [5.558, 4.171, 19.337], [3.338, 3.198, 13.814], [1.604, 10.474, 13.738], [4.086, 7.711, 14.594], [7.297, 2.671, 15.87], [9.116, 3.653, 19.201], [9.091, 3.389, 15.831], [4.004, 0.742, 15.206], [1.787, 6.075, 15.609], [2.467, 7.782, 15.433], [4.661, 9.591, 12.376], [0.245, 8.959, 17.4], [5.426, 2.221, 15.257], [9.56, 9.417, 14.042], [5.43, 9.406, 19.236], [6.107, 8.212, 14.936], [5.035, 4.805, 15.314], [9.026, 4.875, 17.33], [5.84, 7.89, 12.844]]}, "structure_after_r2SCAN": {"cell_angstrom": [10.5, 10.5, 28.0], "elements": "O O O O O O Si O O O O Si O Si O O O O O O Si Si O O O Si O O Si Si O O Si O O O Si Si O O O Si O Si O Si O O O O O Si Si Si O O Si Si O Si O Si O Si O O O Si O O O Si O Hf Hf O O Hf O Hf Hf O O Hf O O Hf O O O O O Hf Hf Hf O O O O O O Hf O Hf O O O Hf O Hf O Hf Hf Hf O O Hf O O O O O O Hf O O O O O O O O Hf O O O Hf Hf O O Hf Hf O O O O Mg O Mg O O Mg O Ta Mg O O Mg O Ta O Mg O", "tags": "0111001010010010101010111001010000101100101101000110011100100100110111011222112211222222211111112221222212221112211111212111122211211221212221111111111111111111111", "positions_angstrom": [[5.513, 0.102, 5.346], [9.818, 0.736, 9.753], [10.36, 6.571, 11.751], [6.026, 7.216, 10.278], [1.048, 9.253, 6.109], [4.401, 6.578, 8.234], [4.338, 3.338, 9.446], [0.268, 1.223, 5.305], [5.802, 0.561, 12.228], [9.171, 1.807, 7.291], [7.974, 6.078, 5.177], [4.263, 3.381, 14.184], [6.774, 4.021, 6.155], [9.333, 6.546, 7.918], [6.786, 2.827, 11.033], [2.059, 8.61, 8.423], [9.883, 8.685, 10.112], [5.366, 3.629, 8.237], [9.087, 6.397, 9.504], [2.837, 3.448, 8.796], [5.02, 7.769, 9.17], [8.251, 4.642, 5.955], [4.706, 4.444, 10.614], [8.106, 7.704, 11.778], [5.383, 3.512, 13.035], [6.03, 10.327, 8.36], [4.247, 4.987, 6.192], [6.54, 0.344, 9.779], [10.263, 1.562, 8.443], [2.381, 8.685, 9.997], [8.074, 7.434, 7.364], [4.642, 2.486, 5.938], [9.298, 1.867, 5.671], [9.106, 3.44, 5.233], [0.248, 2.961, 13.417], [2.879, 0.58, 5.845], [5.941, 1.391, 10.901], [1.316, 6.041, 11.293], [4.71, 0.629, 7.819], [7.489, 8.835, 5.25], [0.97, 0.606, 15.128], [4.408, 0.924, 6.229], [2.154, 7.374, 10.929], [1.588, 3.466, 12.692], [7.22, 0.104, 7.306], [5.936, 4.087, 11.646], [5.75, 8.758, 8.123], [9.016, 5.047, 7.344], [2.831, 7.26, 6.289], [1.651, 2.892, 11.158], [1.57, 9.95, 10.594], [1.318, 0.357, 6.225], [1.547, 7.996, 7.016], [1.492, 3.607, 9.703], [1.855, 5.084, 12.472], [1.236, 5.192, 9.922], [7.268, 7.373, 5.93], [4.265, 6.544, 6.612], [10.053, 10.203, 12.261], [5.257, 3.793, 6.624], [1.049, 0.831, 7.762], [6.597, 7.055, 11.776], [5.643, 7.14, 5.97], [7.098, 10.354, 5.694], [4.533, 1.919, 10.21], [4.021, 8.771, 10.078], [0.276, 7.023, 7.298], [-0.073, 10.094, 10.708], [6.741, 5.459, 12.004], [0.229, 3.024, 8.93], [8.124, 0.929, 5.033], [9.338, 7.33, 10.778], [2.219, 8.63, 16.504], [-0.664, 1.532, 21.935], [-0.663, 6.787, 21.933], [4.589, 2.686, 22.357], [2.846, 3.667, 16.904], [4.485, 5.049, 16.919], [8.09, 7.937, 22.358], [8.087, 9.372, 20.829], [-0.464, 2.4, 18.388], [0.707, 8.338, 14.093], [1.081, 7.935, 22.359], [6.336, 6.789, 21.938], [6.336, 0.283, 20.349], [2.836, 0.283, 20.347], [1.086, 4.121, 20.836], [4.587, 7.936, 22.366], [8.087, 5.495, 22.307], [2.817, 6.295, 16.747], [7.566, 8.516, 14.792], [8.647, 0.361, 14.789], [4.856, -0.064, 17.203], [0.97, -0.242, 17.057], [6.272, 2.643, 18.354], [2.994, 10.275, 13.177], [6.34, 3.009, 20.542], [2.836, 5.534, 20.351], [-0.66, 5.526, 20.354], [4.555, 6.573, 18.483], [-0.662, 3.0, 20.544], [2.836, 6.785, 21.938], [4.584, 0.245, 22.303], [1.085, 9.37, 20.828], [6.23, 3.836, 16.779], [-0.664, 8.25, 20.535], [1.089, 5.493, 22.308], [4.588, 4.126, 20.832], [1.22, 9.094, 18.76], [2.868, 2.33, 18.345], [6.306, 8.906, 16.893], [4.586, 9.374, 20.834], [8.09, 4.124, 20.836], [6.3, 7.548, 18.428], [6.692, 1.026, 16.996], [7.762, 6.326, 18.135], [1.104, 4.997, 16.939], [4.676, 1.417, 18.575], [1.084, 2.682, 22.365], [9.529, 0.81, 17.196], [2.837, 3.008, 20.547], [8.072, 8.884, 18.702], [1.068, 3.773, 18.785], [2.714, 7.629, 18.346], [1.015, 6.537, 18.438], [8.085, 0.242, 22.302], [2.837, 8.257, 20.549], [-0.664, 0.276, 20.35], [4.822, 9.779, 15.197], [2.979, 0.685, 16.864], [6.335, 5.535, 20.354], [0.071, 3.155, 16.577], [8.164, 9.861, 16.514], [8.087, 2.684, 22.362], [4.585, 5.494, 22.306], [-0.767, 5.738, 16.905], [6.337, 1.539, 21.931], [-0.892, 7.286, 18.235], [6.336, 8.257, 20.547], [1.085, 0.24, 22.3], [2.835, 1.535, 21.932], [-0.626, 2.064, 14.982], [1.169, 1.242, 18.482], [5.766, 6.626, 16.16], [4.616, 3.869, 18.746], [2.824, 2.892, 13.579], [1.182, 10.088, 13.368], [3.785, 7.492, 14.357], [6.65, 2.25, 15.292], [8.186, 3.348, 18.635], [8.292, 3.209, 15.239], [3.199, 0.806, 14.769], [1.181, 5.71, 15.027], [2.043, 7.364, 14.998], [4.57, 9.632, 12.442], [-0.65, 8.729, 16.765], [4.726, 2.085, 15.048], [9.041, 9.153, 13.633], [4.438, 9.117, 18.663], [5.675, 8.077, 14.97], [4.249, 4.756, 14.952], [8.096, 4.682, 16.69], [5.769, 7.918, 12.869]]}, "run_times": ["melt and quench of 2 cells with the learned potential PET-MAD, 64 runs (163 atoms): 2,509 to 5,820 s each on 4 vCPUs (AMD EPYC, Intel Xeon).", "r²SCAN relaxation, 128 runs (163 atoms): 96 to 949 s each on 16 vCPUs (AMD EPYC, Intel Xeon).", "HSE06 single point, 4 runs (163 atoms): 372 to 1,101 s each on 16 vCPUs (AMD EPYC, Intel Xeon)."]}